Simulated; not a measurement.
{"formula": "KHg2RuBr8", "space_group": "P-1", "property": "refractive index and optical absorption", "method": {"name": "r²SCAN+rVV10 by independent particles, moved to HSE06's gap, without excitons, local fields, phonons or spin–orbit coupling", "program": "dft", "known_error": "We have no test on magnets, and in our tests on 54 other crystals with direct gaps over 1.2 eV, it missed the refractive index measured below the gap by 3% on average."}, "notes": ["Spin–orbit coupling, which is left out, may change the gap and this spectrum.", "The onsets share the error of HSE06's gap. In our one test on a magnet of a 4d or 5d metal HSE06's gap was about 2 eV wider than the measured one, and in 44 magnetic insulators of 3d metals it missed by 0.7 eV on average.", "Coordinates of k are in the reciprocal axes of the conventional cell.", "The remaining notes are on the crystal's structure and ground state.", "Without a U, the gap in r²SCAN+rVV10 of a compound with moments on an open d shell can be several times too narrow.", "The magnetic orders were compared without spin–orbit coupling, which is strong on Ru, and can change which is lowest.", "r²SCAN+rVV10 can choose the wrong magnetic order, or give one to a crystal that really has none."], "caution": "Some of these results are doubtful; see the notes after them.", "values": {"refractive_index_at_long_wavelengths": 2.17, "electronic_permittivity": 4.72, "refractive_index_at_589_nm": 2.27, "refractive_index_at_589_nm_by_polarisation": {"at 10° from b": 2.05, "at 37° from a": 2.33, "at 49° from c": 2.41}, "birefringence_at_long_wavelengths": 0.178, "birefringence_at_589_nm": 0.36, "abbe_number": null, "onset_of_direct_absorption_at_1_per_μm_eV": 1.86, "onset_above_band_gap_eV": 0.08, "onset_of_direct_absorption_at_10_per_μm_eV": 3.32, "direct_absorption_at_589_nm_per_μm": 1.8, "efficiency_of_an_ideal_solar_cell_0.5_μm_thick_by_direct_absorption_percent": 15.0}, "structure": {"cell": {"a": 6.739, "b": 6.659, "c": 8.546, "alpha": 70.07, "beta": 82.57, "gamma": 80.19}, "sites": [["K", "1a", 0, 0, 0], ["Hg", "2i", 0.5041, 0.5753, 0.2265], ["Ru", "1g", 0, 0.5, 0.5], ["Br", "2i", 0.0709, 0.5151, 0.7766], ["Br", "2i", 0.1607, 0.8325, 0.3604], ["Br", "2i", 0.3389, 0.2811, 0.4878], ["Br", "2i", 0.462, 0.8016, 0.9143]], "relaxed_in": "r²SCAN+rVV10", "starting_structure": "a calculated one from the Alexandria database"}, "ground_state": {"method": "r²SCAN+rVV10", "program": "dft", "energy_above_hull_meV_per_atom": 26, "magnetic_order": "ferromagnetic", "kind_of_order_is_decided_in_this_method": false}, "notes_on_the_results": {"notes": ["Every transition is moved up by 1.29 eV, which makes the least direct gap 1.86 eV, as in HSE06. The band gap in HSE06 is 1.78 eV, and without phonons nothing is absorbed between the two.", "The transition across r²SCAN+rVV10's least direct gap, at a point near k = (0.51, 0.34, 0.43), is weak: its Kane energy 2|p|²/m is 0.02 eV, as a mean over polarisations. No transition at that point up to 3.0 eV higher has a mean Kane energy of 1 eV.", "Some polarisation reaches 1 per μm at 1.86 eV, and at 2.07 eV all of them do, a spread of 0.22 eV. The first polarisation lies along b and the last at 53° from c, 61° apart.", "Up to 9 eV, the mean ε₂, smoothed by 0.1 eV, has peaks of 0.44 at 2.0 eV, 3.8 at 3.7 eV, 4.9 at 5.0 eV and 3.1 at 6.8 eV.", "Light of 589 nm lies above the direct gap, so the index there is the real part of a complex one, which we haven't tested and which can change fast with the wavelength. The mean index doesn't rise from 656 nm to 486, where it is 2.39 and 2.37, so it has no Abbe number.", "Sunlight (AM1.5G) offers 20.1 mA/cm² above the band gap of 1.78 eV, of which a film 500 nm thick on a mirror, with no reflection at its front, absorbs 11.1 by direct transitions. With only the radiative loss of a perfect absorber with that gap, a film's efficiency would be 15.0%. That is as uncertain as the absorption near the edge.", "The shift exceeds the gap that it corrects, so the strength of the absorption near the edge is uncertain. Where that absorption is strong, the index is uncertain too, even at long wavelengths. In a magnet one shift for all transitions is crude, and those within an ion's own shell, which colour many such crystals, are missing. Local fields would lower the index and the absorption most for light polarised perpendicular to its layers. In our tests on four layered semiconductors, that index less the one within the layers was 0.2 to 0.6 too high, so a large birefringence may be half the real one, and a small one many times too small or of the wrong sign. If p, d or f levels of Hg form a band edge, spin–orbit coupling mixes them, which can brighten a weak or forbidden transition, though not one that parity forbids, and can shrink the spread between polarisations.", "The remaining notes are on the crystal's structure and ground state.", "The crystal's relaxation moved far from the starting structure.", "The magnetic order is undecided, since the lowest states are too close to rank with confidence.", "The gap depends on the order: in r²SCAN+rVV10 and on the same k-points, another state, with opposed spins and no net moment, has a gap that is 0.18 eV wider."]}, "run_times": {"this_property": ["HSE06 single point with band energies (12 atoms, 24 k-points, bands at 8 k-points, spin-polarised): 79 s on 16 vCPUs (Intel Xeon).", "r²SCAN+rVV10 single point with independent-particle optics (12 atoms, 144 k-points, 72-point k-mesh for the optics, 129 bands, k·p interpolation between the k-points, spin-polarised): 1.8 min on 16 vCPUs (Intel Xeon).", "r²SCAN+rVV10 single point with independent-particle optics (12 atoms, 144 k-points, 1 k-point for the optics, 25 empty bands, spin-polarised): 2.0 min on 16 vCPUs (Intel Xeon).", "Together these used 82 vCPU-minutes."]}}